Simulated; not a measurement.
{"formula": "Sb2S3", "space_group": "C2/m", "property": "surface energy and band edges", "of": {"face": "(0 0 1)", "termination": "S, with S at 0.23 Å and Sb at 1.37 Å beneath it as cut"}, "method": {"name": "r²SCAN+rVV10 on a slab, with HSE06 for the band edges that are marked so", "program": "dft", "known_error": "In our tests on ten faces, ionisation energies were on average 0.4 eV off in HSE06 and 0.8 in r²SCAN, and up to 1.1 and 1.7 too low (MgO), and seven faces' affinities 0.3 and 0.4 eV off on average, and up to 0.9 and 1.2; the surface energy is untested."}, "notes": ["Layers, chains or molecules can stay where the learned potential left them, with forces under the limit, so the outer atoms' moves are unsure.", "The cut breaks no bond between nearest neighbours.", "The slab is bare and stoichiometric. A learned potential (PET-OMat) chose its cut and starting positions, from which r²SCAN+rVV10 relaxed it, with its middle held. A reconstruction may have been missed.", "The values leave out spin–orbit coupling.", "The remaining notes are on the crystal's structure and ground state.", "The gap in r²SCAN+rVV10 is typically 20 to 30% too narrow, by our tests."], "caution": "The crystal's structure or ground state is in some doubt; see the notes after the results.", "structure": {"cell": {"a": 14.374, "b": 3.793, "c": 9.482, "beta": 97.82}, "sites": [["Sb", "4i", 0.0068, 0, 0.2928], ["Sb", "4i", 0.2461, 0, 0.6832], ["S", "4i", 0.1509, 0, 0.1715], ["S", "4i", 0.3533, 0, 0.5034], ["S", "4i", 0.4301, 0, 0.1468]], "relaxed_in": "r²SCAN+rVV10", "starting_structure": "a guess, made by putting other elements into another crystal's structure, and relaxing or resizing it with learned potentials", "slab": {"atoms": 30, "thickness_A": 28.2, "surface_cell": {"a": 3.79, "b": 7.43, "gamma": 104.8}}}, "values": {"surface_energy_J_per_m2": 0.12, "ionisation_energy_eV": 6.12, "electron_affinity_eV": 4.77, "ionisation_energy_hse06_eV": 6.38, "electron_affinity_hse06_eV": 4.62, "gap_at_face_eV": 1.35, "tensile_surface_stress_averaged_over_directions_N_per_m": 0.0, "outer_atoms_move_out_from_slab_middle_A": {"S": 0.06}}, "ground_state": {"method": "r²SCAN+rVV10", "program": "dft", "energy_above_hull_meV_per_atom": 41, "magnetic_order": "none"}, "notes_on_the_results": {"notes": ["The remaining notes are on the crystal's structure and ground state.", "Started from a learned potential's guess instead, DFT relaxes the crystal into another form, with space group C2/m and 24.91 Å³ per atom, which is 13 meV per atom lower.", "The crystal lies 41 meV per atom above another structure of this formula, one from the Materials Project in space group Pnma."]}, "run_times": {"this_property": ["The learned potential PET-OMat, first guess at the structure, which DFT may not use (10 atoms): 10 s on 4 vCPUs (AMD EPYC).", "The learned potential PET-OMat, screening and relaxations of candidate slabs, 3 runs (at most 128 atoms): from 45 s (1 face) to 3.7 min (16 faces) on 16 vCPUs (Intel Xeon), summing to 5.4 min.", "r²SCAN+rVV10 relaxation in a fixed cell, 6 runs (cell with vacuum): from 16 s (30 atoms, 15 k-points, 2 steps) to 43 s (30 atoms, 10 k-points, 12 steps) on 16 vCPUs (AMD EPYC), summing to 2.9 min.", "r²SCAN+rVV10 single point, 5 runs: from 11 s (10 atoms, 48 k-points) to 19 s (20 atoms, 18 k-points, cell with vacuum) on 4 vCPUs (AMD EPYC), summing to 71 s.", "r²SCAN+rVV10 single point, 7 runs (cell with vacuum): from 10 s (30 atoms, 18 k-points) to 17 s (40 atoms, 18 k-points) on 16 vCPUs (AMD EPYC), summing to 99 s.", "r²SCAN+rVV10 single point with band energies, 3 runs (cell with vacuum): from 36 s (30 atoms, 18 k-points, bands at 32 k-points) to 39 s (40 atoms, 12 k-points, bands at 26 k-points) on 16 vCPUs (AMD EPYC), summing to 1.9 min.", "r²SCAN+rVV10 single point with band energies, 2 runs (10 atoms, bands at 1 k-point): 11 s (36 k-points) and 13 s (60 k-points) on 4 vCPUs (AMD EPYC).", "HSE06 single point with band energies (10 atoms, 60 k-points, bands at 6 k-points): 26 s on 16 vCPUs (AMD EPYC).", "HSE06 single point, 3 runs (8 k-points, cell with vacuum): from 3.4 min (20 atoms) to 25 min (30 atoms) on 16 vCPUs (AMD EPYC), summing to 44 min.", "Together these used 15 vCPU-hours.", "These runs were for 3 cuts of its faces together."]}}